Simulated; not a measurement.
{"title": "A matched pair for the selective deposition of HfO₂: Hf(NMe₂)₄, with benzaldehyde as the inhibitor, on W(110) and on Si₃N₄", "precursor": "Hf(NMe₂)₄ [tetrakis(dimethylamido)hafnium]", "inhibitor": "benzaldehyde", "co-reactant": "H₂O [water]", "series": ["Selective deposition: each precursor, after benzaldehyde, on two surfaces. The first is bare W(110), and the second is amorphous Si₃N₄ with 4.3 NH₂ and 4.3 NH per nm²", "Selective deposition: Hf(NMe₂)₄ [tetrakis(dimethylamido)hafnium], after each inhibitor, on two surfaces. The first is bare W(110), and the second is amorphous Si₃N₄ with 4.3 NH₂ and 4.3 NH per nm²"], "method": "Plane-wave PAW DFT, on periodic slabs. Learned potentials quenched any glass and proposed the poses and paths, and r²SCAN+rVV10 refined the lowest, so it gives the structures, bond lengths and charges. The other functionals' energies are single points on those structures, with hybrids only where the slab has a gap. A lower pose or path may exist, and only a few sorts of first reaction were searched. On a layer those were up to three sorts at what is left of the surface, and one attack on the inhibitor.", "known_errors": "Such calculations failed our test of whether they predict a measured selectivity. A kinetic rule, which we fixed beforehand, turned their energies into a call of growth on one surface, on the other, or with no selectivity. It was right for 22 of 50 published cases (44%), where always saying “no selectivity” is right for 25. Of the 25 selective cases it got 6 and had 3 backwards, and it called 9 of the other 25 selective. Where all the functionals agreed it was right for 19 of 38. On 24 further cases it got 11, as does that same guess. This tests the slabs, the energies and that rule together, and says nothing of any one energy's accuracy. The simpler comparisons of rates that are given here weren't tested themselves, and neither they nor the methods' agreement should be read as a forecast of whether or where a film grows. Each surface is one small, ideal patch, which is taken to stay as it is. A rate is that of the most reactive site that was found, however scarce, so a face with few such sites can seem as reactive as one with many. Steps, grain boundaries, dirt, later reactions, the precursor's decomposition in the gas and the growth of nuclei are left out, so a ratio of first steps' rates isn't a film's selectivity. This method's transition states missed our check against measurements: r²SCAN+rVV10 put 18 of 19, mostly of small molecules on silicon and metals, lower against the gas than experiments do, and was off by 0.38 eV on average (76% of their mean size, or 3.7 decades in a rate at 250 °C), and rev-vdW-DF2 by 0.30 eV (59%). A second check judged r²SCAN+rVV10's mean errors by pass marks that we fixed beforehand. Its measurements are mostly of small molecules, and its desorptions mostly of weakly bound ones, near 200 K. The 55 free-energy barriers to desorption from metals were 22% off, mostly too high, which passes, but is no better than guessing one value for all (rev-vdW-DF2 was 30% off, mostly too low, and misses). Without Au and Ag r²SCAN+rVV10's error is 32%, which would miss. The 31 on bare oxides and graphite were 18% off, which passes (rev-vdW-DF2 was 29% off, and misses). The 20 prefactors of desorption were 1.5 decades off, mostly too high, which only just passes, but is no better than guessing one value for all. The 16 free-energy barriers to a first reaction on metals were 26% off, mostly too low, which misses (rev-vdW-DF2 was 26% off, mostly too low, and misses). The 14 free-energy barriers to a layer's decomposition on metals were 51% off, mostly too high, which misses, and is no better than guessing one value for all (rev-vdW-DF2 was 50% off, and misses). The worst was four times too high, in a perfect layer that left its fragments no free site, and 3 more layers gave no value. The 10 chances that a precursor reacts at a collision were 4.2 decades off, too high in 8, which misses, and is no better than guessing one value for all (rev-vdW-DF2 was 4.0 decades off, too high in 8, and misses). About half of those references are our estimates from the dose that saturates a face, whereas the calculation is for its best site. The 12 chances that H₂ or CH₄ reacts at a collision with a metal were 1.6 decades off, too high in 12, which passes (rev-vdW-DF2 was 1.0 decades off, too high in 10, and passes). The 43 full layers' densities were 27% off, which misses. On metals the outcome was right for 42 of 43 molecules that react on heating, and 18 of 27 that leave whole, which misses. Another 5 of its slowest cases hadn't ended. No rate was checked for a precursor of Mo, Ru or Hf, on a native oxide, or for any precursor on a layer. The Si₃N₄ slab isn't in its lowest form. The values here count from the slab as it was prepared, unless they say otherwise.", "definitions": "Energies are electronic ones, in eV, with no zero-point term. A binding energy, a top and a reaction energy count from the surface and the molecule apart, and are negative where they lie lower. A reaction's top is its highest saddle, or what stands in for one, and its products may lie higher still. Its barrier is that top above the whole molecule's bound state, as it's given. No barrier was searched between that state and the gas or a path's start, so the desorption barrier is taken as the binding's size. A reaction's values are those of the site where its path was followed, and its product may lie lower at another. A table of the fastest reaction's rates takes each method's own fastest at each temperature. But on a layer each reaction's way in from the gas was followed too, and gives the top where it's the harder step. A layer's loss counts from the intact layer, with any co-reactant apart. It's that of one of the better-held molecules, so a weaker one may go sooner, and the last ones later. A method that has no value for it is given r²SCAN+rVV10's in the fates. Those and the uptakes are a freshly dosed layer's, before any co-reactant. A star marks what is bound to the surface, and ·H a molecule or ligand that has taken up a hydrogen.", "rates": {"about": "Rates are by transition-state theory, from each named method's energies on r²SCAN+rVV10's structures, with a value for each temperature. The spread is the range of the methods' logarithms. rev-vdW-DF2 and optB88-vdW are close kin, so their agreement shows little. Gases are ideal, with their translation, rigid rotation, symmetry number and spin. Calculated vibrations are r²SCAN+rVV10's harmonic ones, of the whole molecule and of the surface's light atoms that it engages. A small imaginary one counts as real, and any under 50 cm⁻¹ is raised to that. Estimated vibrations come from a rule of ours, which turns a gas's rigid motions into soft vibrations and is fitted to calculated ones, so their prefactors are only typical ones. On 919 calculated states, most of them outside that fit, it misses the free energy's thermal part by 12% on average (about 13-fold in a rate at 280 °C), and by far more with bulky ligands, so it's shifted to match a like calculated state where there is one. For a bulky precursor that is bonded or reacting on an insulator's layer, that shift instead comes from fits of ours to how tightly its structure is held, made on about 4,000 calculated states. With each face left out in turn, they miss those states' thermal part by 5% on average (about threefold in a rate at 250 °C). They're less sure in the most crowded states, and at a top that is no saddle. On a conductor's layer the same fits are used, and are less sure, since they were made on insulators. They're corrected there by half of their mean miss on the clean face, for that precursor or else for others. Every site is taken to cover 0.2 nm², to match the calculated one, to ignore its neighbours and to trap each molecule that strikes it while it's empty. Desorption follows from that by detailed balance. “At once” marks a constant over kT/h, about 10¹³ s⁻¹, where this theory fails and no spread is given. A reaction's rate is how fast an unreacted site is converted for good, if that were its only reaction. A product can fall back until its by-product leaves, or until a further step uses it up, which is assumed to take a second. Only the time that a site spends unreacted is counted, so a rate can exceed that step's. A layer's group that leaves as a molecule counts as lost only once it's in the gas. An H atom that splits off an arriving molecule on a metal is assumed not to return. The rate includes the wait for a molecule, so it can't exceed the collisions, and methods that all reach that limit may still differ on the barrier. Tunnelling, other conformers and a weakly bound molecule's free gliding are left out, so the spread isn't the whole error. These are single steps on an ideal face, and not rates of growth.", "celsius": [150, 250, 350], "pressures_Pa": {"precursor": 10, "inhibitor": 100, "co-reactant": 100}}, "surfaces": {"W(110)": {"is": "bare W(110)", "work_function_eV": {"r²SCAN+rVV10": 4.99}}, "Si₃N₄": {"is": "amorphous Si₃N₄ with 4.3 NH₂ and 4.3 NH per nm²", "note": "This is one patch of 1.2 nm² of one glass, whose sites differ from each other and from other patches'. Its top has tetrahedra that share an edge, which may be unusually reactive.", "slab's_band_edges_from_the_vacuum_eV": {"r²SCAN+rVV10": {"highest_filled": -4.53, "lowest_empty": -0.76}, "HSE06-D3(BJ)": {"highest_filled": -5.15, "lowest_empty": -0.75}}}}, "precursor_on_the_clean_surfaces": {"W(110)": {"cell": "1.13 nm², 64 atoms before the gas, 3×3 k-points and 510 eV", "whole_molecule": {"held_by": "3 bonds between its Hf and the face's W and 3 bonds between its N and the face's W", "shortest_distances_Å": {"its Hf to the face's W": 2.97, "its N to the face's W": 2.3}, "its_most_stretched_bond": "Hf–N, by 7%", "bader_charge_of_the_bound_molecule_e": -0.37, "binding_energy_eV": {"r²SCAN+rVV10": -4.02, "rev-vdW-DF2": -3.41, "optB88-vdW": -3.36, "spread": "0.66 eV (16%)"}, "vibrations": "calculated", "desorption": {"log10_prefactor_per_second_at_250_C": 23.8, "log10_rate_constant_per_second": {"r²SCAN+rVV10": [-23.7, -14.6, -8.5], "rev-vdW-DF2": [-16.6, -8.8, -3.6], "optB88-vdW": [-15.9, -8.3, -3.2], "spread": [7.8, 6.3, 5.3]}}}, "fastest_reaction_by_r²SCAN+rVV10_at_250_C": {"equation": "Hf(NMe₂)₄ → C₈H₂₃HfN₄* + H*, by C–H scission", "sort": "scission of one of its C–H bonds", "lengths_at_its_top_Å": {"C–H, parting": 1.48}, "bader_charge_of_the_gas's_atoms_at_its_end_e": -1.24, "barrier_eV": {"r²SCAN+rVV10": 0.4, "rev-vdW-DF2": 0.37, "optB88-vdW": 0.44, "spread": "0.07 eV (18%)"}, "top_eV": {"r²SCAN+rVV10": -3.62, "rev-vdW-DF2": -3.04, "optB88-vdW": -2.92, "spread": "0.70 eV (19%)"}, "reaction_energy_eV": {"r²SCAN+rVV10": -4.89, "rev-vdW-DF2": -4.13, "optB88-vdW": -3.96, "spread": "0.93 eV (19%)"}, "vibrations": "calculated", "log10_prefactor_per_second_at_250_C": 13.2}, "log10_rate_of_the_fastest_reaction_per_site_per_second": {"r²SCAN+rVV10": [4.1, 4.1, 4.0], "rev-vdW-DF2": [4.1, 4.1, 4.0], "optB88-vdW": [4.1, 4.1, 4.0], "spread": [0.0, 0.0, 0.0]}, "other_reactions": [{"equation": "Hf(NMe₂)₄ → Hf(NMe₂)₃* + NMe₂*", "doubts": ["Some of these results are doubtful; see the notes after them."], "r²SCAN+rVV10": {"reaction_energy_eV": -4.24}, "notes_on_the_results": {"doubts": ["At 250 °C its product mostly falls back.", "One of its bonds parts where no saddle was located, so its saddle is that of another stage."]}}]}, "Si₃N₄": {"cell": "1.16 nm², 105 atoms before the gas, 1×1 k-points and 510 eV", "doubts": ["Some of these results are doubtful; see the notes after them."], "whole_molecule": {"held_by": "1 bond between its N and the face's Si and 2 bonds between its Hf and the face's N", "shortest_distances_Å": {"its N to the face's Si": 1.94, "its Hf to the face's N": 2.43}, "its_most_stretched_bond": "Hf–N, by 20%", "bader_charge_of_the_bound_molecule_e": -0.08, "binding_energy_eV": {"r²SCAN+rVV10": -1.25, "rev-vdW-DF2": -0.98, "optB88-vdW": -1.29, "HSE06-D3(BJ)": -1.34, "ωB97M-V": -1.46, "spread": "0.48 eV (38%)"}, "vibrations": "calculated", "desorption": {"log10_prefactor_per_second_at_250_C": 23.6, "log10_rate_constant_per_second": {"r²SCAN+rVV10": [10.5, 13.0, "at once"], "rev-vdW-DF2": ["at once", "at once", "at once"], "optB88-vdW": [9.9, 12.6, "at once"], "HSE06-D3(BJ)": [9.3, 12.1, "at once"], "ωB97M-V": [7.9, 10.9, 13.0]}}}, "fastest_reaction_by_r²SCAN+rVV10_at_250_C": {"equation": "N–H* + Hf(NMe₂)₄ → N–Hf(NMe₂)₃* + HNMe₂", "doubts": ["Some of these results are doubtful; see the notes after them."], "sort": "exchange of its NMe₂ with the face's N–H", "lengths_at_its_top_Å": {"N–H, parting": 1.32, "H–N, forming": 1.27, "Hf–N, forming": 2.56}, "barrier_eV": {"r²SCAN+rVV10": 0.34, "rev-vdW-DF2": 0.35, "optB88-vdW": 0.35, "HSE06-D3(BJ)": 0.41, "ωB97M-V": 0.47, "spread": "0.13 eV (38%)"}, "top_eV": {"r²SCAN+rVV10": -0.91, "rev-vdW-DF2": -0.63, "optB88-vdW": -0.94, "HSE06-D3(BJ)": -0.93, "ωB97M-V": -0.99, "spread": "0.36 eV (40%)"}, "reaction_energy_with_the_by_product_in_the_gas_eV": {"r²SCAN+rVV10": -0.33, "rev-vdW-DF2": -0.21, "optB88-vdW": -0.4, "HSE06-D3(BJ)": -0.52, "ωB97M-V": -0.39, "spread": "0.31 eV (94%)"}, "the_same_with_the_product_settled_to_a_lower_form_which_the_rates_do_not_use_eV": {"r²SCAN+rVV10": -1.11, "rev-vdW-DF2": -0.92, "optB88-vdW": -1.14, "HSE06-D3(BJ)": -1.28, "ωB97M-V": -1.27, "spread": "0.36 eV (32%)"}, "desorption_barrier_of_the_by_product_eV": {"r²SCAN+rVV10": 0.65, "rev-vdW-DF2": 0.51, "optB88-vdW": 0.64, "HSE06-D3(BJ)": 0.53, "ωB97M-V": 0.73, "spread": "0.22 eV (34%)"}, "vibrations": "calculated", "log10_prefactor_per_second_at_250_C": 13.1, "notes_on_the_results": {"doubts": ["A neighbouring proton served, and at the path's end its group hasn't got the reacting group's own in return.", "On its path the molecule comes near its periodic image, so the values include that contact."]}}, "log10_rate_of_the_fastest_reaction_per_site_per_second": {"r²SCAN+rVV10": [3.3, 1.8, 0.5], "rev-vdW-DF2": [0.6, -0.8, -1.7], "optB88-vdW": [3.8, 2.1, 0.8], "HSE06-D3(BJ)": [3.8, 2.1, 0.7], "ωB97M-V": [3.9, 2.6, 1.1], "spread": [3.3, 3.4, 2.8]}, "other_reactions": [{"equation": "Hf(NMe₂)₄ → HfC₈H₂₄N₄*, with new covalent bonds, with further changes of bonds", "doubts": ["Some of these results are doubtful; see the notes after them."], "r²SCAN+rVV10": {"reaction_energy_eV": -2.14}, "notes_on_the_results": {"doubts": ["Bonds other than its own changed too, and the energies include that.", "Its reaction energy is that of a lower form of the product, to which no way was calculated."]}}], "notes_on_the_results": {"doubts": ["The bound molecule has a bond far longer than in the gas (Hf–N, by 20%), so it's only loosely called whole."]}}}, "inhibitor_on_the_clean_surfaces": {"W(110)": {"cell": "1.13 nm², 64 atoms before the gas, 3×3 k-points and 540 eV", "whole_molecule": {"held_by": "1 bond between its O and the face's W and 12 bonds between its C and the face's W", "shortest_distances_Å": {"its O to the face's W": 1.97, "its C to the face's W": 2.17}, "its_most_stretched_bond": "O–C, by 14%", "bader_charge_of_the_bound_molecule_e": -1.85, "binding_energy_eV": {"r²SCAN+rVV10": -4.88, "rev-vdW-DF2": -4.23, "optB88-vdW": -3.87, "spread": "1.01 eV (21%)"}, "vibrations": "calculated", "desorption": {"log10_prefactor_per_second_at_250_C": 20.0, "log10_rate_constant_per_second": {"r²SCAN+rVV10": [-38.7, -27.5, -19.9], "rev-vdW-DF2": [-31.0, -21.2, -14.6], "optB88-vdW": [-26.7, -17.8, -11.7], "spread": [12.0, 9.7, 8.2]}}}, "fastest_reaction_by_r²SCAN+rVV10_at_250_C": {"equation": "benzaldehyde → C₇H₅O* + H*, by C–H scission", "doubts": ["Some of these results are doubtful; see the notes after them."], "sort": "scission of one of its C–H bonds", "lengths_at_its_top_Å": {"C–H, parting": 1.7}, "bader_charge_of_the_gas's_atoms_at_its_end_e": -2.62, "barrier_eV": {"r²SCAN+rVV10": 0.68, "rev-vdW-DF2": 0.62, "optB88-vdW": 0.66, "spread": "0.06 eV (9%)"}, "top_eV": {"r²SCAN+rVV10": -4.19, "rev-vdW-DF2": -3.61, "optB88-vdW": -3.21, "spread": "0.98 eV (23%)"}, "reaction_energy_eV": {"r²SCAN+rVV10": -5.31, "rev-vdW-DF2": -4.61, "optB88-vdW": -4.22, "spread": "1.09 eV (21%)"}, "vibrations": "calculated", "log10_prefactor_per_second_at_250_C": 13.2, "notes_on_the_results": {"doubts": ["By r²SCAN+rVV10 at 250 °C its H could return within a second, so its rate holds only if that H is carried off.", "A path with a saddle 0.32 eV lower was passed over, for its poorer product or its other stages.", "Its reaction energy is that of a lower form of the product, to which no way was calculated."]}}, "log10_rate_of_the_fastest_reaction_per_site_per_second": {"r²SCAN+rVV10": [5.4, 5.3, 5.3], "rev-vdW-DF2": [5.4, 5.3, 5.3], "optB88-vdW": [5.4, 5.3, 5.3], "spread": [0.0, 0.0, 0.0]}}, "Si₃N₄": {"cell": "1.16 nm², 105 atoms before the gas, 1×1 k-points and 540 eV", "whole_molecule": {"held_by": "1 hydrogen bond between its O and the face's H", "shortest_distances_Å": {"its O to the face's H": 2.09}, "bader_charge_of_the_bound_molecule_e": -0.05, "binding_energy_eV": {"r²SCAN+rVV10": -0.83, "rev-vdW-DF2": -0.73, "optB88-vdW": -0.89, "HSE06-D3(BJ)": -0.89, "ωB97M-V": -0.85, "spread": "0.16 eV (19%)"}, "vibrations": "calculated", "desorption": {"log10_prefactor_per_second_at_250_C": 17.2, "log10_rate_constant_per_second": {"r²SCAN+rVV10": [8.7, 10.3, 11.4], "rev-vdW-DF2": [9.9, 11.3, 12.3], "optB88-vdW": [8.0, 9.8, 11.0], "HSE06-D3(BJ)": [8.0, 9.8, 11.0], "ωB97M-V": [8.5, 10.2, 11.3], "spread": [1.9, 1.5, 1.3]}}}, "fastest_reaction_by_r²SCAN+rVV10_at_250_C": {"equation": "benzaldehyde → C₇H₆O*, with new covalent bonds", "doubts": ["Some of these results are doubtful; see the notes after them."], "sort": "a reaction in which the face's Si–N bond parts", "lengths_at_its_top_Å": {"Si–N, parting": 1.84, "O–Si, forming": 2.38, "C–N, forming": 1.65}, "bader_charge_of_the_gas's_atoms_at_its_end_e": -0.48, "barrier_eV": {"r²SCAN+rVV10": 1.16, "rev-vdW-DF2": 1.11, "optB88-vdW": 1.23, "HSE06-D3(BJ)": 1.21, "ωB97M-V": 1.21, "spread": "0.12 eV (10%)"}, "top_eV": {"r²SCAN+rVV10": 0.33, "rev-vdW-DF2": 0.38, "optB88-vdW": 0.34, "HSE06-D3(BJ)": 0.32, "ωB97M-V": 0.36, "spread": "0.06 eV (18%)"}, "reaction_energy_eV": {"r²SCAN+rVV10": -1.45, "rev-vdW-DF2": -1.25, "optB88-vdW": -1.35, "HSE06-D3(BJ)": -1.54, "ωB97M-V": -1.54, "spread": "0.29 eV (20%)"}, "vibrations": "calculated", "log10_prefactor_per_second_at_250_C": 11.1, "notes_on_the_results": {"doubts": ["Its reaction energy is that of a lower form of the product, to which no way was calculated."]}}, "log10_rate_of_the_fastest_reaction_per_site_per_second": {"r²SCAN+rVV10": [-4.7], "rev-vdW-DF2": [-5.6, -5.7, -6.0], "optB88-vdW": [-5.2, -5.3], "HSE06-D3(BJ)": [-3.5, -3.8, -4.5], "ωB97M-V": [-6.0, -5.3, -4.7]}, "other_reactions": [{"equation": "N–H* + benzaldehyde → N–(benzaldehyde·H)*", "r²SCAN+rVV10": {"reaction_energy_eV": -1.02}, "notes_on_the_results": {"doubts": ["At 250 °C its product mostly falls back."]}}, {"equation": "NH₂* + benzaldehyde → N=C₇H₆* + H₂O", "doubts": ["Some of these results are doubtful; see the notes after them."], "r²SCAN+rVV10": {"top_eV": 0.79, "reaction_energy_with_the_by_product_in_the_gas_eV": -0.1}, "notes_on_the_results": {"doubts": ["Its saddle is very loose, or another motion's."]}}]}}, "inhibitor_layers": {"W(110)": {"form": "a layer of C₇H₅O from benzaldehyde, held by O–W and C–W bonds (benzaldehyde → C₇H₅O* + ½ H₂)", "molecules_in_the_cell": 3, "molecules_per_nm2": 2.0, "height_Å": 2.9, "bonds_to_the_face": {"O–W": {"for_each_molecule": 1.7, "mean_Å": 2.11}, "C–W": {"for_each_molecule": 10.7, "mean_Å": 2.39}}, "share_of_the_face_hidden_from_above": 0.83, "widest_opening_from_above_Å": 1.9, "widest_opening_with_one_missing_Å": 6.6, "energy_of_adding_the_first_eV": {"r²SCAN+rVV10": -4.11, "rev-vdW-DF2": -3.63, "optB88-vdW": -3.33, "spread": "0.78 eV (19%)"}, "loss_by_H₂O": {"equation": "C₇H₅O* + H₂O → benzaldehyde + OH*", "doubts": ["Some of these results are doubtful; see the notes after them."], "top_eV": {"r²SCAN+rVV10": -0.05, "rev-vdW-DF2": 0.04, "optB88-vdW": 0.06, "spread": "0.11 eV"}, "note": "In r²SCAN+rVV10 its top is crossed far faster than this, and the rate is set by the escape of what leaves.", "reaction_energy_with_the_by_product_adsorbed_eV": {"r²SCAN+rVV10": -1.51, "rev-vdW-DF2": -1.25, "optB88-vdW": -1.24, "spread": "0.27 eV (18%)"}, "reaction_energy_with_the_by_product_in_the_gas_eV": {"r²SCAN+rVV10": 3.34, "rev-vdW-DF2": 3.07, "optB88-vdW": 2.79, "spread": "0.55 eV (16%)"}, "the_same_with_the_product_settled_to_a_lower_form_which_the_rates_do_not_use_eV": {"r²SCAN+rVV10": 3.01, "rev-vdW-DF2": 2.75, "optB88-vdW": 2.49, "spread": "0.52 eV (17%)"}, "vibrations": "calculated", "notes_on_the_results": {"doubts": ["This is of H₂O's binding. The face has rearranged under the bound molecule, in that 1 of its W–C bonds parted. The binding includes that, and no barrier to it was searched for.", "The layer is crowded, in that its weakest molecule gains 0.3 eV less than a lone one in r²SCAN+rVV10. Any one molecule's loss can relieve that, so a fast loss may only thin the layer."]}}}, "Si₃N₄": {"form": "a layer of C₇H₇O from benzaldehyde, held by C–N bonds, in place of some of the face's H (benzaldehyde + H* → C₇H₇O*)", "molecules_in_the_cell": 5, "molecules_per_nm2": 4.3, "height_Å": 5.8, "bonds_to_the_face": {"C–N": {"for_each_molecule": 1.0, "mean_Å": 1.44}}, "hydrogen_bonds": {"the face's N–H to its O": {"for_each_molecule": 0.4, "mean_Å": 2.0}, "its O–H to the face's N": {"for_each_molecule": 0.4, "mean_Å": 1.89}}, "share_of_the_face_hidden_from_above": 0.97, "widest_opening_from_above_Å": 1.0, "widest_opening_with_one_missing_Å": 2.8, "face's_protons_left_in_the_cell": {"N–H": 10}, "energy_of_adding_the_first_eV": {"r²SCAN+rVV10": -1.0, "rev-vdW-DF2": -0.89, "optB88-vdW": -0.98, "HSE06-D3(BJ)": -1.19, "ωB97M-V": -1.1, "spread": "0.30 eV (30%)"}, "notes_on_the_results": {"doubts": ["By r²SCAN+rVV10 this form wouldn't be taken up in 100 s at 100 Pa and then stay for a second, between 100 and 300 °C, so the layer may not form."]}}}, "precursor_on_a_full_layer": {"W(110)": {"cell": "1.48 nm², with 123 atoms in the slab and its layer, 2×2 k-points and a cutoff of 540 eV", "whole_molecule": {"held_by": "bonding of its Hf to an inhibitor's O", "shortest_distances_Å": {"its Hf to an inhibitor's O": 2.56}, "height_of_its_Hf_above_the_undisturbed_layer's_highest_heavy_atom_Å": 2.2, "bader_charge_of_the_bound_molecule_e": 0.12, "binding_energy_eV": {"r²SCAN+rVV10": -0.96, "rev-vdW-DF2": -0.68, "optB88-vdW": -0.95, "spread": "0.28 eV (29%)"}, "vibrations": "estimated", "desorption": {"log10_prefactor_per_second_at_250_C": 22.0, "log10_rate_constant_per_second": {"r²SCAN+rVV10": [10.5, 12.7, "at once"], "rev-vdW-DF2": ["at once", "at once", "at once"], "optB88-vdW": [10.6, 12.8, "at once"]}}}, "fastest_reaction_by_r²SCAN+rVV10_at_250_C": {"equation": "Hf(NMe₂)₄ → C₈H₂₃HfN₄* + H*, by C–H scission", "doubts": ["Some of these results are doubtful; see the notes after them."], "sort": "scission of one of its C–H bonds", "lengths_at_its_top_Å": {"C–H, parting": 1.44}, "barrier_eV": {"r²SCAN+rVV10": 0.53, "rev-vdW-DF2": 0.54, "optB88-vdW": 0.55, "spread": "0.02 eV (4%)"}, "top_eV": {"r²SCAN+rVV10": -0.43, "rev-vdW-DF2": -0.14, "optB88-vdW": -0.4, "spread": "0.29 eV (67%)"}, "reaction_energy_eV": {"r²SCAN+rVV10": -1.41, "rev-vdW-DF2": -1.08, "optB88-vdW": -1.35, "spread": "0.33 eV (23%)"}, "vibrations": "estimated", "log10_prefactor_per_second_at_250_C": 12.7, "notes_on_the_results": {"doubts": ["By r²SCAN+rVV10 at 250 °C its H could return within a second, so its rate holds only if that H is carried off."]}}, "log10_rate_of_the_fastest_reaction_per_site_per_second": {"r²SCAN+rVV10": [0.7, -0.5, -1.3], "rev-vdW-DF2": [-2.7, -3.3, -3.6], "optB88-vdW": [0.3, -0.8, -1.6], "spread": [3.4, 2.8, 2.3]}, "other_reactions": [{"equation": "[C₇H₅O]* + Hf(NMe₂)₄ → NMe₂* + [C₇H₅O]Hf(NMe₂)₃*, where the inhibitor's group is in square brackets", "doubts": ["Some of these results are doubtful; see the notes after them."], "r²SCAN+rVV10": {"top_eV": -0.1, "reaction_energy_eV": -1.83}, "notes_on_the_results": {"doubts": ["Its saddle wasn't followed down to the reactants and the products.", "Its product is a lower form that another search met, perhaps at another place, and no path to that form was searched."]}}]}, "Si₃N₄": "It wasn't calculated, since this layer isn't shown to stay at any of these temperatures, by any of the methods."}, "precursor_on_a_layer_with_one_molecule_missing": {"W(110)": {"cell": "1.48 nm², with 110 atoms in the slab and its layer, 2×2 k-points and a cutoff of 540 eV", "not_searched": ["No further reaction was searched, since in the learned potential the precursor reacts freely with the face itself."], "whole_molecule": {"held_by": "bonding of its Hf to the face's W and bonding of its N to the face's W", "shortest_distances_Å": {"its N to the face's W": 2.23, "its Hf to the face's W": 2.91}, "height_of_its_Hf_above_the_undisturbed_layer's_highest_heavy_atom_Å": 0.2, "bader_charge_of_the_bound_molecule_e": -0.27, "binding_energy_eV": {"r²SCAN+rVV10": -2.49, "rev-vdW-DF2": -1.92, "optB88-vdW": -1.93, "spread": "0.57 eV (23%)"}, "vibrations": "estimated", "desorption": {"log10_prefactor_per_second_at_250_C": 26.1, "log10_rate_constant_per_second": {"r²SCAN+rVV10": [-2.8, 2.7, 6.5], "rev-vdW-DF2": [4.1, 8.3, 11.1], "optB88-vdW": [4.0, 8.2, 11.1], "spread": [6.9, 5.6, 4.6]}}}, "fastest_reaction_by_r²SCAN+rVV10_at_250_C": {"equation": "Hf(NMe₂)₄ → C₈H₂₃HfN₄* + H*, by C–H scission", "sort": "scission of one of its C–H bonds", "lengths_at_its_top_Å": {"C–H, parting": 1.51}, "barrier_eV": {"r²SCAN+rVV10": 0.74, "rev-vdW-DF2": 0.7, "optB88-vdW": 0.8, "spread": "0.10 eV (14%)"}, "top_eV": {"r²SCAN+rVV10": -1.76, "rev-vdW-DF2": -1.22, "optB88-vdW": -1.13, "spread": "0.63 eV (36%)"}, "reaction_energy_eV": {"r²SCAN+rVV10": -3.3, "rev-vdW-DF2": -2.57, "optB88-vdW": -2.44, "spread": "0.86 eV (26%)"}, "vibrations": "estimated", "log10_prefactor_per_second_at_250_C": 13.3}, "log10_rate_of_the_fastest_reaction_per_site_per_second": {"r²SCAN+rVV10": [4.1, 4.1, 4.0], "rev-vdW-DF2": [4.1, 2.8, 1.0], "optB88-vdW": [3.8, 1.9, 0.2], "spread": [0.3, 2.2, 3.8]}}, "Si₃N₄": "It wasn't calculated, since this layer isn't shown to stay at any of these temperatures, by any of the methods."}, "comparison": {"about": "These are calculated steps on ideal slabs, and no forecast of whether or where a film grows, even where the methods agree. A rule that we built on such steps called 22 of 50 published cases of selective deposition rightly (44%), where always saying “no selectivity” gets 25. What follows comes from the same states as the rates above. The precursor's uptake is how often an empty site gains it for at least a second. Where the bound molecule stays that long, every collision is assumed to count, less any that a calculated saddle before that state turns back. Otherwise it's the collisions times the chance of its likeliest reaction that leaves its central atom there. It has a range where a product can fall back or carry that atom off, or where the whole molecule, if it ignored its neighbours, would fill most sites but leaves within a second, as the further step that uses that state up takes a second or no time. Where r²SCAN+rVV10 has a by-product leave within that second, its calculated exit is the further step, and gives no range. By our own criterion the inhibitor stays where a lone molecule takes the layer's form within 100 s at 100 Pa, and then can't return to the gas within a second. A form that loses an H to a metal, or an acidic one to a bare metallic nitride's N or a metal's adsorbed O (whose hop to the metal is assumed), stays instead unless it's over 0.2 eV uphill in free energy, with that H adsorbed or gone as H₂ at 0.1 Pa, and always where we lack the H's energy. The layer is then taken to be complete, unless heat removes one of its molecules, or takes one over the top of a scission on a metal (other than a β hydrogen's), within a second, which may only thin it, and the precursor then has no rate. Nor has it where a form that wouldn't last crosses such a top, or loses one of two fragments other than H, sooner than it returns to the gas. Otherwise, where no form stays the surface is taken to be clean, though a few molecules may still break there, and where only another form does, whose layer wasn't calculated, the precursor has no rate. A layer is full by our own cut-off on what a further molecule gains, and a missing molecule's site is as it was before the inhibitor came. Further bonds, cross-links and reactions of a molecule's leftover ligands are left out, and only a few sorts of loss were searched. A form that has given off a by-product is assumed not to return, though on a hydroxylated oxide it might, by taking a neighbouring OH's proton.", "the_inhibitor's_fate": {"W(110)": {"note": "These leave out its decomposition, which has no calculated rate.", "r²SCAN+rVV10": ["stays unless it decomposes", "stays unless it decomposes", "stays unless it decomposes"], "rev-vdW-DF2": ["stays unless it decomposes", "stays unless it decomposes", "stays unless it decomposes"], "optB88-vdW": ["stays unless it decomposes", "stays unless it decomposes", "stays unless it decomposes"]}, "Si₃N₄": {"r²SCAN+rVV10": ["reacts too slowly to stay", "doesn't stay", "doesn't stay"], "rev-vdW-DF2": ["reacts too slowly to stay", "doesn't stay", "doesn't stay"], "optB88-vdW": ["reacts too slowly to stay", "doesn't stay", "doesn't stay"], "ωB97M-V": ["reacts too slowly to stay", "reacts too slowly to stay", "doesn't stay"]}}, "log10_of_the_precursor's_uptake_on_W(110)_over_that_on_Si₃N₄": {"without the inhibitor": {"r²SCAN+rVV10": [0.8, 2.3, 3.5], "rev-vdW-DF2": [3.5, 4.9, 5.8], "optB88-vdW": [0.3, 1.9, 3.3], "spread": [3.2, 3.0, 2.5]}}, "at_250_C": {"the inhibitor": "By r²SCAN+rVV10, on W(110) the inhibitor stays unless it decomposes, and on Si₃N₄ it doesn't stay. On W(110) one more molecule would still lower the free energy, by about 0.8 eV, so a real layer may be denser, and may block better. On W(110) no rate is given for the layer's loss by heat.", "without the inhibitor": "By r²SCAN+rVV10, on W(110) the precursor binds by 4.0 eV and stays, and is assumed to be taken up at every collision, which is an upper limit, as any barrier on its way in is left out. On Si₃N₄ the precursor is taken up by reacting (N–H* + Hf(NMe₂)₄ → N–Hf(NMe₂)₃* + HNMe₂), at about 10^2 s⁻¹. Its calculated uptake is at least tenfold faster on W(110) by all 3 methods. It's over 1 s⁻¹ on both by r²SCAN+rVV10 and optB88-vdW."}}, "run_times": {"about": "Measured hours of all the calculations that this pair draws on, most of which other records share. A card is a GPU.", "programs": ["dft", "dft", "PET-MAD-S 1.6.0", "simple-dftd3 1.7"], "r²SCAN+rVV10": {"core_hours": 1302.68}, "rev-vdW-DF2": {"core_hours": 145.84}, "optB88-vdW": {"core_hours": 152.95}, "HSE06-D3(BJ)": {"core_hours": 6.24, "card_hours": 0.11}, "ωB97M-V": {"core_hours": 15.3, "card_hours": 0.21}, "searches, and other runs": {"core_hours": 391.62, "card_hours": 0.31}}}